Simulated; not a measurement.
{"material": "amorphous Ti₀.₈Al₀.₂O₁.₉ on 4H-SiC", "family": "amorphous insulators on GaN and silicon carbide", "design": {"channel": "4H-SiC", "host": "Ti", "guest": "Al", "share": 0.2, "nitrogen": 0}, "what": "one periodic stack of amorphous Ti₀.₈Al₀.₂O₁.₉ and 4H-SiC(0001), with two interfaces", "formula": "Al6Ti24C120H24O69Si120", "method": "Quenched from the melt with the learned potential PET-MAD, and partly relaxed in r²SCAN with the channel's inner planes held. The barriers use this stack's line-up, HSE06 edges for the channel, and dielectric-dependent PBE0 edges for the vibrating glass. The channel is two mirrored halves, whose backs are capped with hydrogen and face each other across a gap.", "check_against_measurements": {"summary": "Barriers for holes were compared with 18 photoemission values from three groups, mostly of simple oxides on GaN. A change of insulator within one group's values was 0.63 eV off, against 1.03 eV for predicting no change, but among the metal oxides alone it was hardly better than predicting no change. Barriers for electrons failed the same check (1.6 eV off, no better than no change), and oxynitrides, the interface's own dipole and the other properties are unchecked.", "properties": {"barrier for holes": {"bar": "missed, with an error in a change of 0.63 eV, where 0.5 was allowed and predicting no change gives 1.03", "least_change_taken_as_resolved": "0.65 eV"}}, "failed": {"barrier for electrons": "an error in a change of 1.63 eV, against a bar of 0.50 and 1.60 for predicting no change"}}, "known_limit": "Against 12 measured cases on GaN and SiC, ten of this method's conduction edges were within about 0.8 eV, as often high as low. MgO's was about 3 eV too low, and that of an oxide of Al and Ti 1.5 eV too high. So a change in the barrier for electrons between insulators was no better than predicting none.", "caveats": ["By our own rule, a cell is partly crystallised if its cations' strongest Bragg peak is over half a perfect crystal's. Glassy ones have 0.15 to 0.4 of it, and some lie between.", "The hybrid's gaps of these glasses can miss those of real films by about 2 eV either way. Silica's is 9.9 eV against a measured 8.9 (Afanas'ev and Stesmans, 2000), and MgO's barriers on GaN are 2.3 eV for holes and 0.1 for electrons, against a measured 1.2 and 2.8 (Supardan and colleagues, 2019)."], "why_null": "On GaN, this method put the conduction edge about 3 eV too low for MgO, and 1.5 eV too high for an oxide of Al and Ti, so it gives no barrier for electrons for insulators like those.", "quench_ps": 14.4, "partly_crystallised": false, "strongest_bragg_peak_of_the_cations": 0.346, "barriers_ev": {"electrons": null, "holes": 1.781}, "r2scan_gap_at_one_k_point_ev": 1.87, "largest_force_left_ev_angstrom": 0.085, "structure_from_learned_potential": {"lattice_angstrom": [[9.228, 5.328, 0.0], [-9.228, 5.328, 0.0], [0.0, 0.0, 42.73]], "sites_fractional": [["Si", 0.998, 0.5026, 0.6409], ["Si", 0.1656, 0.8315, 0.642], ["Si", 0.0004, 0.0004, 0.6404], ["Si", 0.1647, 0.3333, 0.64], ["Si", 0.3256, 0.6641, 0.6426], ["Si", 0.3325, 0.1701, 0.6409], ["Si", 0.5004, 0.5029, 0.6402], ["Si", 0.6689, 0.8352, 0.6411], ["Si", 0.5023, 0.0062, 0.6439], ["Si", 0.6674, 0.3343, 0.6411], ["Si", 0.8311, 0.6649, 0.6408], ["Si", 0.8324, 0.1641, 0.6428], ["C", 0.1645, 0.6669, 0.6258], ["C", 0.3333, 0.0016, 0.6284], ["C", 0.1666, 0.1677, 0.6257], ["C", 0.3326, 0.5014, 0.6265], ["C", 0.4979, 0.8344, 0.6293], ["C", 0.5009, 0.3354, 0.6266], ["C", 0.6661, 0.6681, 0.6262], ["C", 0.8327, 0.0009, 0.6258], ["C", 0.6677, 0.1675, 0.6271], ["C", 0.8317, 0.4999, 0.6258], ["C", 0.9997, 0.832, 0.627], ["C", 0.9975, 0.3334, 0.6276], ["Si", 0.1662, 0.6667, 0.5823], ["Si", 0.3334, 0.0001, 0.5832], ["Si", 0.1667, 0.1668, 0.5821], ["Si", 0.3332, 0.5005, 0.5824], ["Si", 0.4994, 0.8338, 0.5835], ["Si", 0.5002, 0.3337, 0.5824], ["Si", 0.6666, 0.667, 0.5822], ["Si", 0.833, 0.0003, 0.5823], ["Si", 0.6669, 0.1665, 0.5829], ["Si", 0.8331, 0.4999, 0.5821], ["Si", 0.0, 0.8327, 0.5826], ["Si", 0.999, 0.333, 0.5828], ["C", 0.1667, 0.5, 0.5678], ["C", 0.3333, 0.8333, 0.5678], ["C", 0.1667, 1.0, 0.5678], ["C", 0.3333, 0.3333, 0.5678], ["C", 0.5, 0.6667, 0.5678], ["C", 0.5, 0.1667, 0.5678], ["C", 0.6667, 0.5, 0.5678], ["C", 0.8333, 0.8333, 0.5678], ["C", 0.6667, 1.0, 0.5678], ["C", 0.8333, 0.3333, 0.5678], ["C", 0.0, 0.6667, 0.5678], ["C", 0.0, 0.1667, 0.5678], ["Si", 0.1667, 0.5, 0.5235], ["Si", 0.3333, 0.8333, 0.5235], ["Si", 0.1667, 1.0, 0.5235], ["Si", 0.3333, 0.3333, 0.5235], ["Si", 0.5, 0.6667, 0.5235], ["Si", 0.5, 0.1667, 0.5235], ["Si", 0.6667, 0.5, 0.5235], ["Si", 0.8333, 0.8333, 0.5235], ["Si", 0.6667, 1.0, 0.5235], ["Si", 0.8333, 0.3333, 0.5235], ["Si", 0.0, 0.6667, 0.5235], ["Si", 0.0, 0.1667, 0.5235], ["C", 0.1667, 0.6667, 0.5087], ["C", 0.3333, 0.0, 0.5087], ["C", 0.1667, 0.1667, 0.5087], ["C", 0.3333, 0.5, 0.5087], ["C", 0.5, 0.8333, 0.5087], ["C", 0.5, 0.3333, 0.5087], ["C", 0.6667, 0.6667, 0.5087], ["C", 0.8333, 0.0, 0.5087], ["C", 0.6667, 0.1667, 0.5087], ["C", 0.8333, 0.5, 0.5087], ["C", 0.0, 0.8333, 0.5087], ["C", 0.0, 0.3333, 0.5087], ["Si", 0.1667, 0.6667, 0.4645], ["Si", 0.3333, 0.0, 0.4645], ["Si", 0.1667, 0.1667, 0.4645], ["Si", 0.3333, 0.5, 0.4645], ["Si", 0.5, 0.8333, 0.4645], ["Si", 0.5, 0.3333, 0.4645], ["Si", 0.6667, 0.6667, 0.4645], ["Si", 0.8333, 0.0, 0.4645], ["Si", 0.6667, 0.1667, 0.4645], ["Si", 0.8333, 0.5, 0.4645], ["Si", 0.0, 0.8333, 0.4645], ["Si", 0.0, 0.3333, 0.4645], ["C", 1.0, 0.5, 0.45], ["C", 0.1667, 0.8333, 0.45], ["C", 0.0, 0.0, 0.45], ["C", 0.1667, 0.3333, 0.45], ["C", 0.3333, 0.6667, 0.45], ["C", 0.3333, 0.1667, 0.45], ["C", 0.5, 0.5, 0.45], ["C", 0.6667, 0.8333, 0.45], ["C", 0.5, 1.0, 0.45], ["C", 0.6667, 0.3333, 0.45], ["C", 0.8333, 0.6667, 0.45], ["C", 0.8333, 0.1667, 0.45], ["Si", 1.0, 0.5, 0.4056], ["Si", 0.1667, 0.8333, 0.4056], ["Si", 0.0, 0.0, 0.4056], ["Si", 0.1667, 0.3333, 0.4056], ["Si", 0.3333, 0.6667, 0.4056], ["Si", 0.3333, 0.1667, 0.4056], ["Si", 0.5, 0.5, 0.4056], ["Si", 0.6667, 0.8333, 0.4056], ["Si", 0.5, 1.0, 0.4056], ["Si", 0.6667, 0.3333, 0.4056], ["Si", 0.8333, 0.6667, 0.4056], ["Si", 0.8333, 0.1667, 0.4056], ["C", 0.1667, 0.6667, 0.3909], ["C", 0.3333, 0.0, 0.3909], ["C", 0.1667, 0.1667, 0.3909], ["C", 0.3333, 0.5, 0.3909], ["C", 0.5, 0.8333, 0.3909], ["C", 0.5, 0.3333, 0.3909], ["C", 0.6667, 0.6667, 0.3909], ["C", 0.8333, 0.0, 0.3909], ["C", 0.6667, 0.1667, 0.3909], ["C", 0.8333, 0.5, 0.3909], ["C", 0.0, 0.8333, 0.3909], ["C", 0.0, 0.3333, 0.3909], ["H", 0.1667, 0.6667, 0.3658], ["H", 0.3333, 0.0, 0.3658], ["H", 0.1667, 0.1667, 0.3658], ["H", 0.3333, 0.5, 0.3658], ["H", 0.5, 0.8333, 0.3658], ["H", 0.5, 0.3333, 0.3658], ["H", 0.6667, 0.6667, 0.3658], ["H", 0.8333, 0.0, 0.3658], ["H", 0.6667, 0.1667, 0.3658], ["H", 0.8333, 0.5, 0.3658], ["H", 0.0, 0.8333, 0.3658], ["H", 0.0, 0.3333, 0.3658], ["Si", 0.9967, 0.5068, 0.9973], ["Si", 0.1692, 0.8373, 0.0012], ["Si", 0.0009, 0.0035, 0.9997], ["Si", 0.169, 0.3423, 0.9975], ["Si", 0.3327, 0.6667, 0.9999], ["Si", 0.3339, 0.17, 0.0005], ["Si", 0.499, 0.5038, 0.0022], ["Si", 0.6656, 0.8343, 0.0027], ["Si", 0.497, 0.0025, 0.0002], ["Si", 0.6654, 0.3366, 0.0001], ["Si", 0.8295, 0.6689, 0.999], ["Si", 0.831, 0.1636, 0.9975], ["C", 0.1649, 0.6673, 0.0142], ["C", 0.3326, 0.0038, 0.0158], ["C", 0.1675, 0.1727, 0.0134], ["C", 0.3323, 0.5019, 0.0156], ["C", 0.498, 0.8356, 0.0147], ["C", 0.4994, 0.3358, 0.0152], ["C", 0.6659, 0.6681, 0.016], ["C", 0.8335, 0.0021, 0.0156], ["C", 0.6668, 0.1688, 0.0135], ["C", 0.832, 0.5033, 0.0142], ["C", 0.9994, 0.8344, 0.014], ["C", 0.9977, 0.3369, 0.0115], ["Si", 0.1658, 0.666, 0.0586], ["Si", 0.3332, 0.0007, 0.0593], ["Si", 0.1667, 0.1681, 0.0582], ["Si", 0.3327, 0.4999, 0.0592], ["Si", 0.4994, 0.8337, 0.0589], ["Si", 0.4999, 0.3335, 0.0592], ["Si", 0.667, 0.6668, 0.0596], ["Si", 0.8337, 0.0009, 0.0591], ["Si", 0.6672, 0.167, 0.0583], ["Si", 0.8336, 0.5007, 0.0585], ["Si", 0.9995, 0.8333, 0.0585], ["Si", 0.9995, 0.3341, 0.0574], ["C", 0.1667, 0.5, 0.0735], ["C", 0.3333, 0.8333, 0.0735], ["C", 0.1667, 1.0, 0.0735], ["C", 0.3333, 0.3333, 0.0735], ["C", 0.5, 0.6667, 0.0735], ["C", 0.5, 0.1667, 0.0735], ["C", 0.6667, 0.5, 0.0735], ["C", 0.8333, 0.8333, 0.0735], ["C", 0.6667, 1.0, 0.0735], ["C", 0.8333, 0.3333, 0.0735], ["C", 0.0, 0.6667, 0.0735], ["C", 0.0, 0.1667, 0.0735], ["Si", 0.1667, 0.5, 0.1178], ["Si", 0.3333, 0.8333, 0.1178], ["Si", 0.1667, 1.0, 0.1178], ["Si", 0.3333, 0.3333, 0.1178], ["Si", 0.5, 0.6667, 0.1178], ["Si", 0.5, 0.1667, 0.1178], ["Si", 0.6667, 0.5, 0.1178], ["Si", 0.8333, 0.8333, 0.1178], ["Si", 0.6667, 1.0, 0.1178], ["Si", 0.8333, 0.3333, 0.1178], ["Si", 0.0, 0.6667, 0.1178], ["Si", 0.0, 0.1667, 0.1178], ["C", 0.1667, 0.6667, 0.1326], ["C", 0.3333, 0.0, 0.1326], ["C", 0.1667, 0.1667, 0.1326], ["C", 0.3333, 0.5, 0.1326], ["C", 0.5, 0.8333, 0.1326], ["C", 0.5, 0.3333, 0.1326], ["C", 0.6667, 0.6667, 0.1326], ["C", 0.8333, 0.0, 0.1326], ["C", 0.6667, 0.1667, 0.1326], ["C", 0.8333, 0.5, 0.1326], ["C", 0.0, 0.8333, 0.1326], ["C", 0.0, 0.3333, 0.1326], ["Si", 0.1667, 0.6667, 0.1768], ["Si", 0.3333, 0.0, 0.1768], ["Si", 0.1667, 0.1667, 0.1768], ["Si", 0.3333, 0.5, 0.1768], ["Si", 0.5, 0.8333, 0.1768], ["Si", 0.5, 0.3333, 0.1768], ["Si", 0.6667, 0.6667, 0.1768], ["Si", 0.8333, 0.0, 0.1768], ["Si", 0.6667, 0.1667, 0.1768], ["Si", 0.8333, 0.5, 0.1768], ["Si", 0.0, 0.8333, 0.1768], ["Si", 0.0, 0.3333, 0.1768], ["C", 1.0, 0.5, 0.1914], ["C", 0.1667, 0.8333, 0.1914], ["C", 0.0, 0.0, 0.1914], ["C", 0.1667, 0.3333, 0.1914], ["C", 0.3333, 0.6667, 0.1914], ["C", 0.3333, 0.1667, 0.1914], ["C", 0.5, 0.5, 0.1914], ["C", 0.6667, 0.8333, 0.1914], ["C", 0.5, 1.0, 0.1914], ["C", 0.6667, 0.3333, 0.1914], ["C", 0.8333, 0.6667, 0.1914], ["C", 0.8333, 0.1667, 0.1914], ["Si", 1.0, 0.5, 0.2357], ["Si", 0.1667, 0.8333, 0.2357], ["Si", 0.0, 0.0, 0.2357], ["Si", 0.1667, 0.3333, 0.2357], ["Si", 0.3333, 0.6667, 0.2357], ["Si", 0.3333, 0.1667, 0.2357], ["Si", 0.5, 0.5, 0.2357], ["Si", 0.6667, 0.8333, 0.2357], ["Si", 0.5, 1.0, 0.2357], ["Si", 0.6667, 0.3333, 0.2357], ["Si", 0.8333, 0.6667, 0.2357], ["Si", 0.8333, 0.1667, 0.2357], ["C", 0.1667, 0.6667, 0.2505], ["C", 0.3333, 0.0, 0.2505], ["C", 0.1667, 0.1667, 0.2505], ["C", 0.3333, 0.5, 0.2505], ["C", 0.5, 0.8333, 0.2505], ["C", 0.5, 0.3333, 0.2505], ["C", 0.6667, 0.6667, 0.2505], ["C", 0.8333, 0.0, 0.2505], ["C", 0.6667, 0.1667, 0.2505], ["C", 0.8333, 0.5, 0.2505], ["C", 0.0, 0.8333, 0.2505], ["C", 0.0, 0.3333, 0.2505], ["H", 0.1667, 0.6667, 0.2755], ["H", 0.3333, 0.0, 0.2755], ["H", 0.1667, 0.1667, 0.2755], ["H", 0.3333, 0.5, 0.2755], ["H", 0.5, 0.8333, 0.2755], ["H", 0.5, 0.3333, 0.2755], ["H", 0.6667, 0.6667, 0.2755], ["H", 0.8333, 0.0, 0.2755], ["H", 0.6667, 0.1667, 0.2755], ["H", 0.8333, 0.5, 0.2755], ["H", 0.0, 0.8333, 0.2755], ["H", 0.0, 0.3333, 0.2755], ["O", 0.9545, 0.1066, 0.7327], ["Ti", 0.748, 0.3327, 0.8208], ["O", 0.2919, 0.6485, 0.68], ["O", 0.7964, 0.8577, 0.9147], ["O", 0.4792, 0.0041, 0.9624], ["O", 0.4276, 0.1958, 0.9081], ["O", 0.2637, 0.1416, 0.8025], ["O", 0.5949, 0.2898, 0.8455], ["O", 0.3295, 0.6549, 0.9624], ["O", 0.1508, 0.0135, 0.7499], ["O", 0.6972, 0.0852, 0.7398], ["O", 0.1607, 0.4406, 0.8939], ["Ti", 0.2321, 0.3811, 0.8629], ["O", 0.3482, 0.0225, 0.8543], ["O", 0.7732, 0.4494, 0.7835], ["O", 0.1867, 0.371, 0.9595], ["O", 0.9214, 0.7671, 0.7801], ["O", 0.197, 0.1969, 0.8641], ["Ti", 0.465, 0.5187, 0.8042], ["Ti", 0.9386, 0.2746, 0.7359], ["O", 0.5508, 0.8805, 0.7807], ["Ti", 0.3564, 0.016, 0.9341], ["O", 0.3505, 0.392, 0.9104], ["Ti", 0.6687, 0.6716, 0.7091], ["Ti", 0.3251, 0.3415, 0.698], ["O", 0.8354, 0.6356, 0.8405], ["Ti", 0.1129, 0.4478, 0.787], ["O", 0.4327, 0.523, 0.8487], ["O", 0.7169, 0.2943, 0.9025], ["Al", 0.9408, 0.6153, 0.7707], ["Ti", 0.4288, 0.7303, 0.7571], ["O", 0.8056, 0.3439, 0.7256], ["Ti", 0.2981, 0.8393, 0.8737], ["O", 0.1726, 0.3345, 0.6786], ["O", 0.8285, 0.1444, 0.6814], ["O", 0.5041, 0.6651, 0.9107], ["O", 0.6788, 0.3393, 0.6796], ["O", 0.6758, 0.8324, 0.9643], ["O", 0.5188, 0.0365, 0.6821], ["O", 0.3364, 0.1954, 0.6792], ["O", 0.3365, 0.5677, 0.783], ["O", 0.8228, 0.8384, 0.7264], ["O", 0.9921, 0.0047, 0.9621], ["Ti", 0.7828, 0.4464, 0.9273], ["O", 0.9898, 0.5148, 0.6792], ["O", 0.1871, 0.8478, 0.9628], ["Ti", 0.7276, 0.0462, 0.7823], ["O", 0.5243, 0.6705, 0.7307], ["Al", 0.6228, 0.3944, 0.7586], ["Ti", 0.2842, 0.5191, 0.9292], ["O", 0.2924, 0.3013, 0.7384], ["O", 0.901, 0.4212, 0.8445], ["O", 0.8108, 0.642, 0.6788], ["O", 0.2973, 0.7621, 0.7375], ["O", 0.5007, 0.5096, 0.9635], ["O", 0.4814, 0.3778, 0.7825], ["O", 0.6451, 0.5012, 0.9152], ["O", 0.0153, 0.9235, 0.8357], ["Ti", 0.8298, 0.7839, 0.8237], ["O", 0.1595, 0.3892, 0.8247], ["O", 0.9976, 0.0038, 0.6776], ["O", 0.983, 0.6276, 0.7301], ["O", 0.2408, 0.6853, 0.9112], ["O", 0.1948, 0.8912, 0.9077], ["O", 0.6925, 0.1417, 0.8122], ["Ti", 0.539, 0.1692, 0.8804], ["O", 0.7094, 0.8094, 0.8518], ["O", 0.6333, 0.6612, 0.7993], ["O", 0.1094, 0.4377, 0.7403], ["Al", 0.8347, 0.9854, 0.9455], ["O", 0.473, 0.9929, 0.902], ["Ti", 0.1621, 0.6772, 0.7061], ["Ti", 0.6282, 0.1723, 0.7129], ["O", 0.8119, 0.6646, 0.9607], ["O", 0.6896, 0.5229, 0.7284], ["Al", 0.8559, 0.9977, 0.6991], ["Ti", 0.1052, 0.7057, 0.929], ["Ti", 0.5335, 0.7125, 0.8682], ["O", 0.1373, 0.7255, 0.8534], ["O", 0.9864, 0.5308, 0.9584], ["Ti", 0.6769, 0.6925, 0.9332], ["O", 0.8521, 0.9707, 0.7896], ["O", 0.8226, 0.1342, 0.9598], ["O", 0.0673, 0.5834, 0.7905], ["O", 0.1676, 0.8168, 0.6803], ["Al", 0.8335, 0.5047, 0.7027], ["Ti", 0.954, 0.9355, 0.7587], ["Ti", 0.3166, 0.1707, 0.7619], ["O", 0.4964, 0.506, 0.6796], ["Al", 0.9569, 0.5953, 0.8598], ["O", 0.6917, 0.8377, 0.6794], ["Ti", 0.461, 0.3574, 0.934], ["Ti", 0.2002, 0.0594, 0.8405], ["O", 0.6623, 0.3462, 0.9618], ["O", 0.4306, 0.7925, 0.8569], ["O", 0.94, 0.5965, 0.9021], ["O", 0.9269, 0.2702, 0.7787], ["O", 0.3476, 0.1748, 0.9616], ["O", 0.5113, 0.2117, 0.7424]]}, "structure_after_r2scan": {"lattice_angstrom": [[9.228, 5.328, 0.0], [-9.228, 5.328, 0.0], [0.0, 0.0, 42.73]], "sites_fractional": [["Si", 0.9995, 0.5013, 0.6407], ["Si", 0.1665, 0.8309, 0.6419], ["Si", 0.0005, 0.9987, 0.6407], ["Si", 0.1655, 0.3315, 0.6404], ["Si", 0.3269, 0.6628, 0.6423], ["Si", 0.3331, 0.1687, 0.6409], ["Si", 0.501, 0.5007, 0.6402], ["Si", 0.6691, 0.8325, 0.6413], ["Si", 0.5025, 0.0039, 0.6434], ["Si", 0.669, 0.3323, 0.6412], ["Si", 0.8318, 0.6627, 0.6408], ["Si", 0.8315, 0.1609, 0.6428], ["C", 0.1657, 0.6661, 0.6258], ["C", 0.3338, 0.0005, 0.6283], ["C", 0.1667, 0.1659, 0.6259], ["C", 0.3331, 0.4997, 0.6267], ["C", 0.4989, 0.8327, 0.6293], ["C", 0.502, 0.3336, 0.6267], ["C", 0.6667, 0.6661, 0.6264], ["C", 0.8329, 0.9986, 0.626], ["C", 0.668, 0.1656, 0.627], ["C", 0.8328, 0.4984, 0.6258], ["C", 0.9999, 0.8307, 0.6272], ["C", 0.9978, 0.3314, 0.628], ["Si", 0.1664, 0.6666, 0.5822], ["Si", 0.3334, 1.0, 0.5831], ["Si", 0.1667, 0.1665, 0.5822], ["Si", 0.3332, 0.5001, 0.5824], ["Si", 0.4997, 0.8334, 0.5835], ["Si", 0.5005, 0.3334, 0.5824], ["Si", 0.6667, 0.6666, 0.5822], ["Si", 0.833, 0.9999, 0.5824], ["Si", 0.6671, 0.1662, 0.5828], ["Si", 0.8333, 0.4997, 0.5821], ["Si", 0.0, 0.8324, 0.5827], ["Si", 0.9991, 0.3325, 0.5829], ["C", 0.1667, 0.5, 0.5678], ["C", 0.3333, 0.8333, 0.5678], ["C", 0.1667, 1.0, 0.5678], ["C", 0.3333, 0.3333, 0.5678], ["C", 0.5, 0.6667, 0.5678], ["C", 0.5, 0.1667, 0.5678], ["C", 0.6667, 0.5, 0.5678], ["C", 0.8333, 0.8333, 0.5678], ["C", 0.6667, 1.0, 0.5678], ["C", 0.8333, 0.3333, 0.5678], ["C", 0.0, 0.6667, 0.5678], ["C", 0.0, 0.1667, 0.5678], ["Si", 0.1667, 0.5, 0.5235], ["Si", 0.3333, 0.8333, 0.5235], ["Si", 0.1667, 1.0, 0.5235], ["Si", 0.3333, 0.3333, 0.5235], ["Si", 0.5, 0.6667, 0.5235], ["Si", 0.5, 0.1667, 0.5235], ["Si", 0.6667, 0.5, 0.5235], ["Si", 0.8333, 0.8333, 0.5235], ["Si", 0.6667, 1.0, 0.5235], ["Si", 0.8333, 0.3333, 0.5235], ["Si", 0.0, 0.6667, 0.5235], ["Si", 0.0, 0.1667, 0.5235], ["C", 0.1667, 0.6667, 0.5087], ["C", 0.3333, 0.0, 0.5087], ["C", 0.1667, 0.1667, 0.5087], ["C", 0.3333, 0.5, 0.5087], ["C", 0.5, 0.8333, 0.5087], ["C", 0.5, 0.3333, 0.5087], ["C", 0.6667, 0.6667, 0.5087], ["C", 0.8333, 0.0, 0.5087], ["C", 0.6667, 0.1667, 0.5087], ["C", 0.8333, 0.5, 0.5087], ["C", 0.0, 0.8333, 0.5087], ["C", 0.0, 0.3333, 0.5087], ["Si", 0.1667, 0.6667, 0.4645], ["Si", 0.3333, 0.0, 0.4645], ["Si", 0.1667, 0.1667, 0.4645], ["Si", 0.3333, 0.5, 0.4645], ["Si", 0.5, 0.8333, 0.4645], ["Si", 0.5, 0.3333, 0.4645], ["Si", 0.6667, 0.6667, 0.4645], ["Si", 0.8333, 0.0, 0.4645], ["Si", 0.6667, 0.1667, 0.4645], ["Si", 0.8333, 0.5, 0.4645], ["Si", 0.0, 0.8333, 0.4645], ["Si", 0.0, 0.3333, 0.4645], ["C", 1.0, 0.5, 0.45], ["C", 0.1667, 0.8333, 0.45], ["C", 0.0, 0.0, 0.45], ["C", 0.1667, 0.3333, 0.45], ["C", 0.3333, 0.6667, 0.45], ["C", 0.3333, 0.1667, 0.45], ["C", 0.5, 0.5, 0.45], ["C", 0.6667, 0.8333, 0.45], ["C", 0.5, 1.0, 0.45], ["C", 0.6667, 0.3333, 0.45], ["C", 0.8333, 0.6667, 0.45], ["C", 0.8333, 0.1667, 0.45], ["Si", 1.0, 0.5, 0.4056], ["Si", 0.1667, 0.8333, 0.4056], ["Si", 0.0, 0.0, 0.4056], ["Si", 0.1667, 0.3333, 0.4056], ["Si", 0.3333, 0.6667, 0.4056], ["Si", 0.3333, 0.1667, 0.4056], ["Si", 0.5, 0.5, 0.4056], ["Si", 0.6667, 0.8333, 0.4056], ["Si", 0.5, 1.0, 0.4056], ["Si", 0.6667, 0.3333, 0.4056], ["Si", 0.8333, 0.6667, 0.4056], ["Si", 0.8333, 0.1667, 0.4056], ["C", 0.1667, 0.6667, 0.3909], ["C", 0.3333, 0.0, 0.3909], ["C", 0.1667, 0.1667, 0.3909], ["C", 0.3333, 0.5, 0.3909], ["C", 0.5, 0.8333, 0.3909], ["C", 0.5, 0.3333, 0.3909], ["C", 0.6667, 0.6667, 0.3909], ["C", 0.8333, 0.0, 0.3909], ["C", 0.6667, 0.1667, 0.3909], ["C", 0.8333, 0.5, 0.3909], ["C", 0.0, 0.8333, 0.3909], ["C", 0.0, 0.3333, 0.3909], ["H", 0.1667, 0.6667, 0.3658], ["H", 0.3333, 0.0, 0.3658], ["H", 0.1667, 0.1667, 0.3658], ["H", 0.3333, 0.5, 0.3658], ["H", 0.5, 0.8333, 0.3658], ["H", 0.5, 0.3333, 0.3658], ["H", 0.6667, 0.6667, 0.3658], ["H", 0.8333, 0.0, 0.3658], ["H", 0.6667, 0.1667, 0.3658], ["H", 0.8333, 0.5, 0.3658], ["H", 0.0, 0.8333, 0.3658], ["H", 0.0, 0.3333, 0.3658], ["Si", 0.9972, 0.5039, 0.9978], ["Si", 0.1699, 0.8351, 0.001], ["Si", 0.0014, 0.0016, 0.9998], ["Si", 0.1697, 0.3393, 0.9976], ["Si", 0.3329, 0.6641, 0.9999], ["Si", 0.3345, 0.1674, 0.0004], ["Si", 0.4997, 0.5019, 0.002], ["Si", 0.6662, 0.8323, 0.0027], ["Si", 0.4981, 0.0003, 0.0006], ["Si", 0.6662, 0.3348, 0.0003], ["Si", 0.8311, 0.6673, 0.9996], ["Si", 0.8314, 0.1615, 0.9977], ["C", 0.1657, 0.6657, 0.0141], ["C", 0.3334, 0.0017, 0.0157], ["C", 0.1683, 0.1705, 0.0133], ["C", 0.3331, 0.5, 0.0155], ["C", 0.4986, 0.8334, 0.0145], ["C", 0.5, 0.3341, 0.015], ["C", 0.6664, 0.6664, 0.0159], ["C", 0.8339, 0.0001, 0.0156], ["C", 0.6675, 0.1673, 0.0135], ["C", 0.8327, 0.5014, 0.0143], ["C", 0.0008, 0.8334, 0.0139], ["C", 0.9985, 0.3346, 0.0115], ["Si", 0.166, 0.6658, 0.0585], ["Si", 0.3331, 0.0004, 0.0593], ["Si", 0.167, 0.1678, 0.0582], ["Si", 0.3328, 0.4996, 0.0591], ["Si", 0.4994, 0.8332, 0.0589], ["Si", 0.4998, 0.3332, 0.0591], ["Si", 0.6669, 0.6664, 0.0595], ["Si", 0.8336, 0.0004, 0.0591], ["Si", 0.6672, 0.1667, 0.0583], ["Si", 0.8335, 0.5003, 0.0586], ["Si", 0.9998, 0.833, 0.0585], ["Si", 0.9996, 0.3335, 0.0575], ["C", 0.1667, 0.5, 0.0735], ["C", 0.3333, 0.8333, 0.0735], ["C", 0.1667, 1.0, 0.0735], ["C", 0.3333, 0.3333, 0.0735], ["C", 0.5, 0.6667, 0.0735], ["C", 0.5, 0.1667, 0.0735], ["C", 0.6667, 0.5, 0.0735], ["C", 0.8333, 0.8333, 0.0735], ["C", 0.6667, 1.0, 0.0735], ["C", 0.8333, 0.3333, 0.0735], ["C", 0.0, 0.6667, 0.0735], ["C", 0.0, 0.1667, 0.0735], ["Si", 0.1667, 0.5, 0.1178], ["Si", 0.3333, 0.8333, 0.1178], ["Si", 0.1667, 1.0, 0.1178], ["Si", 0.3333, 0.3333, 0.1178], ["Si", 0.5, 0.6667, 0.1178], ["Si", 0.5, 0.1667, 0.1178], ["Si", 0.6667, 0.5, 0.1178], ["Si", 0.8333, 0.8333, 0.1178], ["Si", 0.6667, 1.0, 0.1178], ["Si", 0.8333, 0.3333, 0.1178], ["Si", 0.0, 0.6667, 0.1178], ["Si", 0.0, 0.1667, 0.1178], ["C", 0.1667, 0.6667, 0.1326], ["C", 0.3333, 0.0, 0.1326], ["C", 0.1667, 0.1667, 0.1326], ["C", 0.3333, 0.5, 0.1326], ["C", 0.5, 0.8333, 0.1326], ["C", 0.5, 0.3333, 0.1326], ["C", 0.6667, 0.6667, 0.1326], ["C", 0.8333, 0.0, 0.1326], ["C", 0.6667, 0.1667, 0.1326], ["C", 0.8333, 0.5, 0.1326], ["C", 0.0, 0.8333, 0.1326], ["C", 0.0, 0.3333, 0.1326], ["Si", 0.1667, 0.6667, 0.1768], ["Si", 0.3333, 0.0, 0.1768], ["Si", 0.1667, 0.1667, 0.1768], ["Si", 0.3333, 0.5, 0.1768], ["Si", 0.5, 0.8333, 0.1768], ["Si", 0.5, 0.3333, 0.1768], ["Si", 0.6667, 0.6667, 0.1768], ["Si", 0.8333, 0.0, 0.1768], ["Si", 0.6667, 0.1667, 0.1768], ["Si", 0.8333, 0.5, 0.1768], ["Si", 0.0, 0.8333, 0.1768], ["Si", 0.0, 0.3333, 0.1768], ["C", 1.0, 0.5, 0.1914], ["C", 0.1667, 0.8333, 0.1914], ["C", 0.0, 0.0, 0.1914], ["C", 0.1667, 0.3333, 0.1914], ["C", 0.3333, 0.6667, 0.1914], ["C", 0.3333, 0.1667, 0.1914], ["C", 0.5, 0.5, 0.1914], ["C", 0.6667, 0.8333, 0.1914], ["C", 0.5, 1.0, 0.1914], ["C", 0.6667, 0.3333, 0.1914], ["C", 0.8333, 0.6667, 0.1914], ["C", 0.8333, 0.1667, 0.1914], ["Si", 1.0, 0.5, 0.2357], ["Si", 0.1667, 0.8333, 0.2357], ["Si", 0.0, 0.0, 0.2357], ["Si", 0.1667, 0.3333, 0.2357], ["Si", 0.3333, 0.6667, 0.2357], ["Si", 0.3333, 0.1667, 0.2357], ["Si", 0.5, 0.5, 0.2357], ["Si", 0.6667, 0.8333, 0.2357], ["Si", 0.5, 1.0, 0.2357], ["Si", 0.6667, 0.3333, 0.2357], ["Si", 0.8333, 0.6667, 0.2357], ["Si", 0.8333, 0.1667, 0.2357], ["C", 0.1667, 0.6667, 0.2505], ["C", 0.3333, 0.0, 0.2505], ["C", 0.1667, 0.1667, 0.2505], ["C", 0.3333, 0.5, 0.2505], ["C", 0.5, 0.8333, 0.2505], ["C", 0.5, 0.3333, 0.2505], ["C", 0.6667, 0.6667, 0.2505], ["C", 0.8333, 0.0, 0.2505], ["C", 0.6667, 0.1667, 0.2505], ["C", 0.8333, 0.5, 0.2505], ["C", 0.0, 0.8333, 0.2505], ["C", 0.0, 0.3333, 0.2505], ["H", 0.1667, 0.6667, 0.2755], ["H", 0.3333, 0.0, 0.2755], ["H", 0.1667, 0.1667, 0.2755], ["H", 0.3333, 0.5, 0.2755], ["H", 0.5, 0.8333, 0.2755], ["H", 0.5, 0.3333, 0.2755], ["H", 0.6667, 0.6667, 0.2755], ["H", 0.8333, 0.0, 0.2755], ["H", 0.6667, 0.1667, 0.2755], ["H", 0.8333, 0.5, 0.2755], ["H", 0.0, 0.8333, 0.2755], ["H", 0.0, 0.3333, 0.2755], ["O", 0.9521, 0.0971, 0.7332], ["Ti", 0.7607, 0.3178, 0.8203], ["O", 0.2948, 0.6476, 0.6799], ["O", 0.7991, 0.8555, 0.915], ["O", 0.4829, 0.0003, 0.9625], ["O", 0.4408, 0.1901, 0.9084], ["O", 0.2764, 0.1265, 0.8015], ["O", 0.6094, 0.2745, 0.8453], ["O", 0.3271, 0.6497, 0.9621], ["O", 0.1555, 0.0059, 0.7487], ["O", 0.6983, 0.0752, 0.7399], ["O", 0.1717, 0.4304, 0.8935], ["Ti", 0.2439, 0.3705, 0.8628], ["O", 0.3576, 0.0111, 0.8543], ["O", 0.7815, 0.4377, 0.7833], ["O", 0.1888, 0.3656, 0.9594], ["O", 0.93, 0.757, 0.78], ["O", 0.2149, 0.1883, 0.8638], ["Ti", 0.4747, 0.5101, 0.8039], ["Ti", 0.9478, 0.2706, 0.7365], ["O", 0.558, 0.8651, 0.7801], ["Ti", 0.3613, 0.0108, 0.9345], ["O", 0.3601, 0.3833, 0.911], ["Ti", 0.6706, 0.6617, 0.7087], ["Ti", 0.3276, 0.3391, 0.6986], ["O", 0.8492, 0.6239, 0.8403], ["Ti", 0.1216, 0.4385, 0.7875], ["O", 0.4425, 0.5123, 0.8487], ["O", 0.7297, 0.2915, 0.9035], ["Al", 0.9489, 0.6044, 0.7711], ["Ti", 0.4294, 0.718, 0.7565], ["O", 0.8153, 0.3369, 0.7253], ["Ti", 0.311, 0.83, 0.8731], ["O", 0.1752, 0.3326, 0.6791], ["O", 0.8214, 0.1361, 0.6816], ["O", 0.5103, 0.6569, 0.9105], ["O", 0.6852, 0.3359, 0.6797], ["O", 0.6776, 0.8294, 0.9642], ["O", 0.5185, 0.0308, 0.6818], ["O", 0.3377, 0.1947, 0.6794], ["O", 0.3454, 0.5601, 0.7835], ["O", 0.8231, 0.8294, 0.7265], ["O", 0.993, 0.0027, 0.9622], ["Ti", 0.7944, 0.4455, 0.9281], ["O", 0.9946, 0.5155, 0.679], ["O", 0.1909, 0.8446, 0.9625], ["Ti", 0.7337, 0.0306, 0.7813], ["O", 0.5238, 0.6552, 0.7308], ["Al", 0.6301, 0.3849, 0.7587], ["Ti", 0.2932, 0.5113, 0.9295], ["O", 0.3007, 0.2952, 0.7391], ["O", 0.9119, 0.4072, 0.8448], ["O", 0.8126, 0.6373, 0.6791], ["O", 0.2986, 0.7537, 0.7379], ["O", 0.5027, 0.5065, 0.963], ["O", 0.4897, 0.3679, 0.7828], ["O", 0.6566, 0.4997, 0.9153], ["O", 0.0268, 0.9137, 0.8358], ["Ti", 0.8426, 0.7727, 0.824], ["O", 0.1705, 0.3759, 0.8246], ["O", 0.9965, 0.0015, 0.6779], ["O", 0.9885, 0.6196, 0.7304], ["O", 0.2515, 0.6753, 0.9103], ["O", 0.206, 0.8804, 0.9074], ["O", 0.7045, 0.1257, 0.812], ["Ti", 0.5553, 0.1617, 0.8817], ["O", 0.7237, 0.797, 0.8525], ["O", 0.6443, 0.6513, 0.7996], ["O", 0.1222, 0.428, 0.7414], ["Al", 0.8359, 0.9838, 0.9458], ["O", 0.4836, 0.9858, 0.9022], ["Ti", 0.1671, 0.6788, 0.7052], ["Ti", 0.6378, 0.1642, 0.7115], ["O", 0.815, 0.6619, 0.9611], ["O", 0.6948, 0.515, 0.7286], ["Al", 0.8531, 0.9899, 0.6994], ["Ti", 0.1183, 0.698, 0.929], ["Ti", 0.545, 0.7011, 0.8681], ["O", 0.1495, 0.7125, 0.8534], ["O", 0.9873, 0.5251, 0.9587], ["Ti", 0.6841, 0.6898, 0.9337], ["O", 0.8615, 0.9596, 0.7896], ["O", 0.8231, 0.1323, 0.9599], ["O", 0.0762, 0.5746, 0.7912], ["O", 0.1705, 0.819, 0.6805], ["Al", 0.8383, 0.4987, 0.7027], ["Ti", 0.9591, 0.9231, 0.7581], ["Ti", 0.3252, 0.1598, 0.7606], ["O", 0.4989, 0.5023, 0.6796], ["Al", 0.9689, 0.5821, 0.8598], ["O", 0.6916, 0.8318, 0.6798], ["Ti", 0.4739, 0.3519, 0.9344], ["Ti", 0.2136, 0.0492, 0.8398], ["O", 0.6631, 0.3444, 0.9617], ["O", 0.4459, 0.7853, 0.8566], ["O", 0.9524, 0.5902, 0.9021], ["O", 0.9355, 0.2664, 0.7791], ["O", 0.351, 0.1699, 0.9614], ["O", 0.5202, 0.2044, 0.7418]]}, "definitions": "The barrier for holes is the channel's valence edge less the insulator's, and that for electrons is the insulator's conduction edge less the channel's. By our own rule, the glass's valence edge passes over one filled level for every 20 anions, which in oxides usually puts it 0.2 to 0.7 eV under the highest, and with nitrogen can put it further. Its conduction edge passes over up to as many empty levels that are spread over fewer than ten atoms.", "run_times": ["r²SCAN and HSE06 on the channel's crystal (8 atoms): 8 s on 16 vCPUs (Intel Xeon).", "melt, quench and vibrations of the glass with PET-MAD, 6 runs (116 atoms): 2,775 to 2,867 s each on 4 vCPUs (AMD EPYC).", "r²SCAN relaxation of the glass in the DFT code, 6 runs (116 atoms): 217 to 786 s each on 16 vCPUs (AMD EPYC, Intel Xeon).", "levels of the glass in the DFT code, once with HSE06 and twice with dielectric-dependent PBE0, 6 runs (116 atoms): 371 to 501 s each on 16 vCPUs (AMD EPYC, Intel Xeon).", "melt and quench of the insulator on the channel with PET-MAD, 10 runs (267 atoms): 1,527 to 2,551 s each on 16 vCPUs (AMD EPYC).", "r²SCAN relaxation of the stack in the DFT code, 10 runs (363 atoms): 159 to 641 s each on 16 vCPUs (AMD EPYC, Intel Xeon)."]}